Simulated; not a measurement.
{"formula": "Sr2Ag4In3", "space_group": "Cmce", "property": "plasma frequency and Fermi velocity", "method": {"name": "r²SCAN", "program": "The DFT code and BoltzTraP2 26.3.1", "known_error": "In our tests on 28 metals, its plasma frequencies missed the measured ones by 13% in the median and were mostly too high, most of all in the magnets Fe and FeSn, at 1.7 and 2.6 times the measured."}, "notes": ["BoltzTraP2 interpolated the bands from 4023 irreducible k-points. The sums over the Fermi surface are at 300 K, without spin–orbit coupling. The plasma frequency is Drude's, unscreened. All electrons are taken to have one mean free path λ, which isn't calculated. Correlations that make electrons heavier are left out."], "values": {"plasma_frequency_eV": 4.17, "rms_fermi_velocity_1e5_m_per_s": 6.47, "resistivity_times_mean_free_path_1e-16_ohm_m2": 19.5, "lowest_plasma_frequency_eV": 3.99, "highest_plasma_frequency_eV": 4.37, "resistivity_times_mean_free_path_along_best_axis_1e-16_ohm_m2": 17.7, "resistivity_times_mean_free_path_along_worst_axis_1e-16_ohm_m2": 20.9}, "structure": {"cell": {"a": 6.303, "b": 17.454, "c": 8.012}, "sites": [["Sr", "8f", 0, 0.1019, 0.4027], ["Ag", "8e", 0.25, 0.4275, 0.25], ["Ag", "8f", 0, 0.1668, 0.0086], ["In", "4a", 0, 0, 0], ["In", "8e", 0.25, 0.2619, 0.25]], "relaxed_in": "r²SCAN", "starting_structure": "a calculated one from the Alexandria database"}, "ground_state": {"method": "r²SCAN", "program": "dft", "energy_above_hull_meV_per_atom": 64, "magnetic_order": "none"}, "notes_on_the_results": {"notes": ["The plasma frequency is 4.37 eV along c, 4.15 along a and 3.99 along b, with a root mean square of 4.17. On their own k-mesh, these sums have 0.39 states per eV and atom at the Fermi level.", "The resistivity times λ is 17.7 × 10⁻¹⁶ Ω m² along c, 20.2 along a and 20.9 along b, with a harmonic mean of 19.5."]}, "run_times": {"this_property": ["r²SCAN single point with band energies, 17 runs (18 atoms, 120 k-points): from 22 s (bands at 40 k-points) to 2.0 min (bands at 671 k-points) on 16 vCPUs (Intel Xeon), summing to 22 min.", "BoltzTraP2, band interpolation and Boltzmann transport, 5 runs (18 atoms, 8 bands): from 4 s (40 irreducible k-points) to 12 s (1,458 irreducible k-points) on 4 vCPUs (Intel Xeon), summing to 34 s.", "BoltzTraP2, band interpolation and Boltzmann transport (18 atoms, 8 bands, 4,023 irreducible k-points): 50 s on 32 vCPUs (Intel Xeon).", "Together these used 6.4 vCPU-hours."]}}